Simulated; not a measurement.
{"material": "amorphous SiO₂/largely crystalline HfO₂ with an oxide layer of 75% Po and 25% Dy", "family": "dipole layers between amorphous silica and largely crystalline hafnia", "design": {"dopant": "Dy", "codopant": "Po", "share": 75}, "added_cations_1e14_per_cm2": {"Dy": 1.81, "Po": 5.44}, "method": "Learned potentials made this structure. NEP89 quenched the two films, and PET-MAD relaxed them, and then, with every mass set to 25 u, melted the middle of the stack at 5000 K, held it at 3200 K for 4.5 ps, cooled it to 1400 K in 9 ps and then to 100 K, and relaxed it. r²SCAN in our DFT code at 500 eV (PAW, Γ point, dipole correction) then relaxed it for up to 12 steps, towards 0.12 eV/Å. Atoms tagged 0 stayed where the potentials put them, and those tagged 2 moved as one body. The undoped stacks' and crystalline oxides' values were calculated beforehand in our DFT code, with the same PAW files. A threshold shift is the vacuum step of a blank, which is the same stack with a layer of HfO₂, less this stack's. The learned potential is poor for open 4f shells, so it melted Y in place of Dy, and only the DFT relaxation tells the two apart. There Dy is trivalent, with its 4f electrons held in the core, so their levels are left out of the gap.", "check_against_measurements": "This method missed its check: for six elements, differences between mean shifts were 0.32 V off, where 0.25 was allowed and predicting no change gives 0.44. That supports a large change's direction, and not its size. The other quantities are unchecked. Measured with Dy alone, in other stacks: about −0.25 V from a 1 nm cap, of which an unknown share reached the interface (Van Elshocht et al., Journal of Vacuum Science and Technology B 27, 209, 2009). No measured shift was compared for Po.", "limits": "There is no silicon channel, gate metal or fixed charge, and the layer was put at the interface by hand. The potentials have no explicit long-range electrostatics. PET-MAD's energies favour large dipoles more than r²SCAN's do, so it probably exaggerates differences between layers. The slab's free faces can set its gap. The melt's height is fixed by an assumed volume for each oxide, which the added thickness mostly repeats.", "note": "This is one small glass. Its step scatters from glass to glass by 0.6 to 1.2 V, depending on the layer, so only the mean of many is a prediction. A state's shares are as our DFT code divides it among the atoms, and another division would give other shares.", "caution": "Some of these results are doubtful; see the notes after them.", "zero_of_the_shifts": "The blank only adds HfO₂ to HfO₂, which should shift nothing, yet its vacuum step lies 0.26 ± 0.05 V from that of the stack with no layer, for an unknown cause. So the zero of these shifts is unsure by about that much, and those from the blank were mostly more negative than the measured ones.", "threshold_shift_of_all_cells_V": {"mean": -0.756, "standard_error": 0.068, "cells": 127, "mean_from_the_stack_with_no_layer": -0.495}, "r2SCAN": {"vacuum_step_hafnia_less_silica_eV": -0.712, "slab_gap_eV": 3.077, "highest_filled_state_shares": {"Si": 0.0, "O": 0.92, "Hf": 0.03, "Dy": 0.01, "Po": 0.03}, "lowest_empty_state_shares": {"Si": 0.02, "O": 0.46, "Hf": 0.03, "Dy": 0.0, "Po": 0.49}, "threshold_shift_V": -0.692, "largest_force_left_eV_per_angstrom": 0.326, "dopants": {"Dy": {"effective_coordination_number": 5.45, "oxygen_bond_angstrom": 2.273, "share_of_its_oxygens_on_Si": 0.45, "share_of_its_oxygens_on_Hf": 0.55}, "Po": {"effective_coordination_number": 3.88, "oxygen_bond_angstrom": 2.103, "share_of_its_oxygens_on_Si": 0.14, "share_of_its_oxygens_on_Hf": 0.77}}, "Si_O_Si_bridges": 45, "oxygens_on_one_Si": 7, "O_O_bonds": 0}, "structure_from_the_learned_potentials": {"cell_angstrom": [10.5, 10.5, 29.0], "elements": "Si O Si O O Si Si O Si O O O O Si O Si O O O O Si O Si O O Si Si Si O O O O Si O O Si O O O Si O O O Si O Si O O O O O O O Si Si O O O O O O O Si Si Si O Si O O Si O O O Hf O O O Hf Hf O Hf O O O O O O O O O O Hf O O O Hf O O O Hf O O O O O Hf O O O Hf O Hf O Hf Hf O Hf O O O O O Hf Hf O Hf Hf O O O Hf O Hf Hf O O Hf O O O Hf O Hf Hf O O Dy Po O O O O Po O Po O Po O O O Dy O O Po O O Po", "tags": "00001100011011111111101000011110101011010100110101001100111000000000110012211121221212212221111111212211222122122122121112221111221221122122211111111111111111111111111", "positions_angstrom": [[4.75, 7.036, 8.4], [2.42, 5.132, 5.655], [0.911, 1.338, 5.92], [9.968, 1.146, 5.15], [7.844, 0.358, 12.207], [7.445, 5.75, 9.082], [4.015, 5.354, 6.032], [6.361, 6.863, 8.61], [9.177, 10.267, 5.584], [10.286, 8.561, 9.342], [5.321, 0.846, 11.7], [8.077, 5.046, 7.753], [1.466, 3.575, 12.065], [4.04, 0.791, 10.736], [6.812, 4.469, 9.823], [4.75, 5.599, 13.135], [2.657, 4.559, 10.092], [8.143, 7.101, 12.987], [4.439, 0.904, 9.157], [2.269, 8.576, 9.124], [1.406, 4.663, 9.116], [4.184, 5.686, 7.641], [3.096, 8.329, 10.473], [8.884, 2.545, 7.865], [4.571, 6.675, 5.244], [6.017, 2.934, 6.007], [1.333, 4.062, 6.248], [6.858, 1.216, 11.319], [2.2, 7.684, 11.692], [7.878, 4.288, 15.022], [3.538, 9.768, 11.039], [9.097, 10.41, 7.224], [10.47, 4.134, 11.505], [2.568, 8.235, 5.263], [2.871, 1.86, 11.3], [8.727, 3.839, 6.892], [9.4, 8.583, 11.534], [6.917, 1.187, 9.656], [7.56, 3.459, 5.803], [8.976, 6.918, 11.646], [10.188, 4.301, 6.255], [7.006, 2.796, 11.867], [1.618, 2.688, 5.414], [0.97, 7.788, 8.616], [1.047, 6.209, 8.823], [10.078, 9.698, 10.47], [4.386, 8.223, 7.34], [9.679, 2.923, 12.215], [6.209, 0.022, 7.259], [9.582, 0.538, 9.612], [0.701, 8.116, 7.081], [10.209, 9.089, 5.063], [0.105, 4.023, 9.876], [3.117, 3.646, 11.357], [6.171, 10.5, 5.629], [0.667, 1.459, 7.519], [8.39, 6.497, 10.175], [3.501, 4.68, 12.623], [4.256, 7.331, 9.926], [5.818, 1.536, 5.168], [7.659, 10.104, 5.053], [1.819, 3.884, 7.77], [4.148, 8.184, 5.718], [5.887, 1.155, 8.369], [1.2, 8.951, 5.777], [4.926, 4.071, 5.615], [9.696, 1.158, 8.109], [5.078, 9.391, 5.128], [10.401, 8.912, 15.14], [6.125, 4.0, 11.18], [1.77, 10.483, 5.789], [5.759, 2.565, 7.578], [1.65, 7.854, 20.156], [4.379, 2.534, 23.522], [0.379, 9.538, 21.934], [6.462, 4.251, 20.23], [3.784, 5.671, 18.997], [5.784, 9.65, 19.721], [7.045, 7.784, 22.42], [7.275, 9.417, 18.269], [4.381, 6.033, 23.521], [3.236, 0.785, 23.944], [9.663, 0.721, 19.392], [5.678, 7.783, 23.892], [7.197, 9.531, 15.332], [0.381, 6.036, 21.934], [5.629, 9.537, 21.936], [10.112, 5.684, 11.894], [0.426, 4.284, 23.889], [8.155, 2.534, 22.131], [8.157, 6.035, 22.129], [5.734, 2.357, 19.706], [6.861, 7.737, 20.282], [0.631, 2.612, 14.604], [1.905, 7.034, 14.857], [0.202, 6.215, 19.804], [9.533, 7.938, 20.249], [3.855, 2.959, 19.019], [8.485, 4.284, 23.942], [2.473, 4.296, 18.362], [5.626, 2.536, 21.935], [3.237, 7.785, 23.943], [5.781, 4.091, 16.934], [1.813, 9.79, 18.32], [0.376, 2.533, 21.931], [9.63, 2.533, 23.519], [3.234, 4.285, 23.947], [10.49, 5.31, 15.586], [5.676, 4.283, 23.891], [9.633, 9.533, 23.522], [9.879, 0.628, 13.796], [9.63, 6.033, 23.519], [0.429, 0.785, 23.891], [0.038, 7.214, 16.359], [1.794, 4.285, 22.418], [2.907, 9.535, 22.132], [0.922, 1.461, 12.591], [5.629, 6.034, 21.934], [6.218, 1.542, 17.971], [1.193, 6.118, 17.968], [1.198, 4.304, 20.105], [8.487, 0.786, 23.946], [4.381, 9.535, 23.521], [7.044, 0.784, 22.421], [9.056, 1.199, 16.197], [0.187, 9.512, 19.681], [8.225, 7.557, 18.594], [6.529, 1.671, 15.203], [2.904, 2.535, 22.133], [2.908, 6.033, 22.132], [3.135, 0.948, 18.523], [5.677, 0.786, 23.893], [1.793, 0.784, 22.417], [5.59, 6.054, 19.784], [9.043, 5.706, 19.048], [8.156, 9.535, 22.138], [1.796, 7.784, 22.418], [6.909, 0.779, 20.391], [8.487, 7.782, 23.946], [0.428, 7.786, 23.89], [7.043, 4.284, 22.418], [2.71, 4.184, 16.355], [7.328, 0.344, 16.751], [0.316, 2.224, 19.812], [4.454, 7.201, 13.18], [0.699, 10.421, 11.366], [8.401, 2.462, 14.114], [3.083, 8.012, 18.487], [1.62, 0.834, 20.314], [1.967, 0.345, 13.895], [4.436, 7.949, 20.003], [4.375, 9.655, 18.118], [2.765, 8.332, 13.599], [8.619, 6.934, 16.558], [6.762, 5.686, 15.909], [6.008, 5.275, 12.164], [4.844, 2.769, 15.643], [10.103, 8.452, 17.946], [6.512, 6.448, 18.069], [5.015, 5.087, 14.625], [8.436, 9.201, 13.671], [1.434, 2.397, 18.204], [4.418, 0.726, 20.045], [1.556, 4.507, 14.712], [4.689, 3.382, 10.845], [3.707, 1.418, 16.658], [0.466, 0.465, 15.565]]}, "structure_after_r2SCAN": {"cell_angstrom": [10.5, 10.5, 29.0], "elements": "Si O Si O O Si Si O Si O O O O Si O Si O O O O Si O Si O O Si Si Si O O O O Si O O Si O O O Si O O O Si O Si O O O O O O O Si Si O O O O O O O Si Si Si O Si O O Si O O O Hf O O O Hf Hf O Hf O O O O O O O O O O Hf O O O Hf O O O Hf O O O O O Hf O O O Hf O Hf O Hf Hf O Hf O O O O O Hf Hf O Hf Hf O O O Hf O Hf Hf O O Hf O O O Hf O Hf Hf O O Dy Po O O O O Po O Po O Po O O O Dy O O Po O O Po", "tags": "00001100011011111111101000011110101011010100110101001100111000000000110012211121221212212221111111212211222122122122121112221111221221122122211111111111111111111111111", "positions_angstrom": [[4.75, 7.036, 8.4], [2.42, 5.132, 5.655], [0.911, 1.338, 5.92], [9.968, 1.146, 5.15], [7.958, 0.315, 12.123], [7.458, 5.755, 9.071], [4.015, 5.354, 6.032], [6.361, 6.863, 8.61], [9.177, 10.267, 5.584], [10.247, 8.547, 9.299], [5.419, 0.809, 11.692], [8.077, 5.046, 7.753], [1.568, 3.579, 12.012], [4.124, 0.763, 10.745], [6.853, 4.452, 9.789], [4.88, 5.603, 13.102], [2.757, 4.544, 10.072], [8.194, 7.057, 12.959], [4.459, 0.892, 9.161], [2.226, 8.616, 9.176], [1.484, 4.673, 9.118], [4.184, 5.686, 7.641], [3.087, 8.332, 10.498], [8.884, 2.545, 7.865], [4.571, 6.675, 5.244], [6.017, 2.934, 6.007], [1.333, 4.062, 6.248], [6.943, 1.165, 11.26], [2.224, 7.787, 11.785], [8.062, 4.209, 14.839], [3.628, 9.748, 11.048], [9.097, 10.41, 7.224], [10.559, 4.106, 11.472], [2.568, 8.235, 5.263], [2.978, 1.838, 11.336], [8.727, 3.839, 6.892], [9.5, 8.537, 11.527], [6.956, 1.159, 9.611], [7.56, 3.459, 5.803], [9.037, 6.884, 11.621], [10.188, 4.301, 6.255], [7.119, 2.741, 11.798], [1.618, 2.688, 5.414], [0.97, 7.788, 8.616], [1.121, 6.219, 8.845], [10.11, 9.685, 10.442], [4.386, 8.223, 7.34], [9.808, 2.858, 12.148], [6.209, 0.022, 7.259], [9.586, 0.529, 9.606], [0.701, 8.116, 7.081], [10.209, 9.089, 5.063], [0.183, 4.017, 9.852], [3.222, 3.626, 11.337], [6.171, 10.5, 5.629], [0.667, 1.459, 7.519], [8.423, 6.488, 10.157], [3.663, 4.574, 12.65], [4.203, 7.304, 9.907], [5.818, 1.536, 5.168], [7.659, 10.104, 5.053], [1.819, 3.884, 7.77], [4.148, 8.184, 5.718], [5.887, 1.155, 8.369], [1.2, 8.951, 5.777], [4.926, 4.071, 5.615], [9.696, 1.158, 8.109], [5.078, 9.391, 5.128], [10.391, 8.914, 15.001], [6.214, 3.948, 11.148], [1.77, 10.483, 5.789], [5.759, 2.565, 7.578], [1.96, 7.945, 19.924], [4.708, 2.644, 23.287], [0.707, 9.648, 21.699], [6.75, 4.352, 19.98], [4.063, 5.785, 18.748], [6.045, 9.751, 19.533], [7.374, 7.894, 22.184], [7.522, 9.495, 18.066], [4.71, 6.143, 23.286], [3.564, 0.895, 23.709], [9.976, 0.795, 19.166], [6.006, 7.893, 23.656], [7.124, 9.412, 15.152], [0.71, 6.146, 21.698], [5.958, 9.647, 21.7], [10.166, 5.643, 11.869], [0.755, 4.394, 23.653], [8.484, 2.644, 21.895], [8.486, 6.145, 21.893], [5.994, 2.468, 19.493], [7.152, 7.826, 20.055], [0.97, 2.542, 14.49], [2.085, 7.266, 14.834], [0.473, 6.326, 19.601], [9.824, 8.052, 20.031], [4.119, 3.04, 18.787], [8.814, 4.395, 23.706], [2.734, 4.386, 18.175], [5.955, 2.646, 21.7], [3.566, 7.895, 23.708], [6.096, 4.137, 16.873], [2.106, 9.866, 18.072], [0.704, 2.643, 21.696], [9.959, 2.643, 23.283], [3.563, 4.395, 23.711], [10.693, 5.262, 15.522], [6.005, 4.394, 23.656], [9.962, 9.644, 23.287], [9.997, 0.626, 13.685], [9.959, 6.143, 23.284], [0.758, 0.896, 23.656], [0.294, 7.203, 16.196], [2.122, 4.395, 22.183], [3.236, 9.646, 21.896], [1.063, 1.413, 12.552], [5.958, 6.144, 21.699], [6.258, 1.6, 17.682], [1.492, 6.21, 17.776], [1.494, 4.411, 19.89], [8.816, 0.896, 23.711], [4.71, 9.645, 23.285], [7.372, 0.895, 22.185], [9.069, 1.078, 15.992], [0.502, 9.611, 19.472], [8.49, 7.658, 18.382], [6.594, 1.616, 14.941], [3.233, 2.646, 21.898], [3.237, 6.144, 21.896], [3.427, 1.011, 18.305], [6.006, 0.896, 23.658], [2.122, 0.894, 22.181], [5.866, 6.154, 19.568], [9.324, 5.808, 18.822], [8.484, 9.645, 21.903], [2.124, 7.895, 22.182], [7.196, 0.909, 20.119], [8.815, 7.892, 23.71], [0.757, 7.896, 23.655], [7.372, 4.395, 22.182], [2.951, 4.247, 16.167], [7.302, 0.286, 16.503], [0.6, 2.313, 19.598], [4.541, 7.165, 12.944], [0.775, 10.426, 11.268], [8.442, 2.346, 13.932], [3.371, 8.062, 18.289], [1.926, 0.93, 20.073], [2.032, 0.119, 13.805], [4.707, 8.042, 19.802], [4.673, 9.734, 17.9], [3.033, 8.474, 13.569], [8.846, 6.985, 16.355], [7.064, 5.69, 15.758], [6.139, 5.182, 12.171], [5.072, 2.852, 15.598], [10.418, 8.505, 17.738], [6.752, 6.577, 17.842], [5.159, 5.267, 14.633], [8.512, 9.151, 13.608], [1.682, 2.503, 17.979], [4.689, 0.824, 19.86], [1.713, 4.469, 14.593], [4.779, 3.325, 10.808], [3.842, 1.469, 16.385], [0.493, 0.362, 15.488]]}, "notes_on_the_results": {"known_limit": "Where our DFT code holds a lanthanide's 4f shell in the core, it uses pslibrary's PAW files with an added f projector. That projector was set by agreement with VASP, so a repeat in VASP isn't wholly independent. "}, "run_times": ["melt and quench of 2 cells with the learned potential PET-MAD, 64 runs (167 atoms): 2,096 to 4,806 s each on 4 vCPUs (AMD EPYC, Intel Xeon).", "r²SCAN relaxation in our DFT code, 128 runs (167 atoms): 538 to 2,374 s each on 16 vCPUs (AMD EPYC, Intel Xeon).", "HSE06 single point in our DFT code, 4 runs (167 atoms): 766 to 1,958 s each on 16 vCPUs (AMD EPYC, Intel Xeon)."]}